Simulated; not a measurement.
{"formula": "CrRh6Cu", "space_group": "P4/mmm", "property": "plasma frequency and Fermi velocity", "method": {"name": "r²SCAN", "program": "The DFT code and BoltzTraP2 26.3.1", "known_error": "In our tests on 28 metals, its plasma frequencies missed the measured ones by 13% in the median and were mostly too high, most of all in the magnets Fe and FeSn, at 1.7 and 2.6 times the measured."}, "notes": ["BoltzTraP2 interpolated the bands from 4059 irreducible k-points. The sums over the Fermi surface are at 300 K, without spin–orbit coupling. The plasma frequency is Drude's, unscreened. All electrons are taken to have one mean free path λ, which isn't calculated. Correlations that make electrons heavier are left out.", "These are the figures of the magnetic order that is given, and can change much with that order.", "The remaining notes are on the crystal's structure and ground state.", "r²SCAN puts the magnetic metals Cr, Fe and Co too low in energy beside many of their compounds, so one that has been made can seem unstable, most of all where that element is among its competing phases.", "r²SCAN can give a metal moments that are too large, or that the real one lacks, and can choose the wrong order."], "caution": "The crystal's structure or ground state is in some doubt; see the notes after the results.", "structure": {"cell": {"a": 3.768, "c": 7.544}, "sites": [["Cr", "1a", 0, 0, 0], ["Rh", "1c", 0.5, 0.5, 0], ["Rh", "1d", 0.5, 0.5, 0.5], ["Rh", "4i", 0, 0.5, 0.2475], ["Cu", "1b", 0, 0, 0.5]], "relaxed_in": "r²SCAN", "starting_structure": "a calculated one from the Alexandria database"}, "values": {"plasma_frequency_eV": 4.65, "rms_fermi_velocity_1e5_m_per_s": 3.29, "resistivity_times_mean_free_path_1e-16_ohm_m2": 8.61, "lowest_plasma_frequency_eV": 3.95, "highest_plasma_frequency_eV": 4.96, "resistivity_times_mean_free_path_along_best_axis_1e-16_ohm_m2": 7.65, "resistivity_times_mean_free_path_along_worst_axis_1e-16_ohm_m2": 11.5}, "ground_state": {"method": "r²SCAN", "program": "dft", "energy_above_hull_meV_per_atom": 31, "magnetic_order": "antiferromagnetic", "kind_of_order_is_decided_in_this_method": false}, "notes_on_the_results": {"notes": ["The plasma frequency is 4.96 eV in the ab plane and 3.95 along c, with a root mean square of 4.65. On their own k-mesh, these sums have 1.02 states per eV and atom at the Fermi level.", "The resistivity times λ is 7.65 × 10⁻¹⁶ Ω m² in the ab plane and 11.5 along c, with a harmonic mean of 8.61.", "The remaining notes are on the crystal's structure and ground state.", "The magnetic order is undecided, since the lowest states are too close to rank with confidence."]}, "run_times": {"this_property": ["r²SCAN single point with band energies, 35 runs (16 atoms, 400 k-points, spin-polarised): from 26 s (bands at 48 k-points) to 70 s (bands at 290 k-points) on 16 vCPUs (AMD EPYC), summing to 31 min.", "BoltzTraP2, band interpolation and Boltzmann transport, 5 runs (16 atoms): from 6 s (36 bands, 48 irreducible k-points) to 29 s (38 bands, 1,521 irreducible k-points) on 4 vCPUs (AMD EPYC), summing to 60 s.", "BoltzTraP2, band interpolation and Boltzmann transport (16 atoms, 38 bands, 4,059 irreducible k-points): 2.1 min on 32 vCPUs (AMD EPYC).", "Together these used 9.5 vCPU-hours."]}}